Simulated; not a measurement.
{"material": "amorphous Hf₀.₈Nb₀.₂O₂.₁ on 4H-SiC", "family": "amorphous insulators on GaN and silicon carbide", "design": {"channel": "4H-SiC", "host": "Hf", "guest": "Nb", "share": 0.2, "nitrogen": 0}, "what": "one periodic stack of amorphous Hf₀.₈Nb₀.₂O₂.₁ and 4H-SiC(0001), with two interfaces", "formula": "Hf24Nb6C120H24O75Si120", "method": "Quenched from the melt with the learned potential PET-MAD, and partly relaxed in r²SCAN with the channel's inner planes held. The barriers use this stack's line-up, HSE06 edges for the channel, and dielectric-dependent PBE0 edges for the vibrating glass. The channel is two mirrored halves, whose backs are capped with hydrogen and face each other across a gap.", "check_against_measurements": {"summary": "Barriers for holes were compared with 18 photoemission values from three groups, mostly of simple oxides on GaN. A change of insulator within one group's values was 0.63 eV off, against 1.03 eV for predicting no change, but among the metal oxides alone it was hardly better than predicting no change. Barriers for electrons failed the same check (1.6 eV off, no better than no change), and oxynitrides, the interface's own dipole and the other properties are unchecked.", "properties": {"barrier for holes": {"bar": "missed, with an error in a change of 0.63 eV, where 0.5 was allowed and predicting no change gives 1.03", "least_change_taken_as_resolved": "0.65 eV"}}, "failed": {"barrier for electrons": "an error in a change of 1.63 eV, against a bar of 0.50 and 1.60 for predicting no change"}}, "known_limit": "Against 12 measured cases on GaN and SiC, ten of this method's conduction edges were within about 0.8 eV, as often high as low. MgO's was about 3 eV too low, and that of an oxide of Al and Ti 1.5 eV too high. So a change in the barrier for electrons between insulators was no better than predicting none.", "caveats": ["By our own rule, a cell is partly crystallised if its cations' strongest Bragg peak is over half a perfect crystal's. Glassy ones have 0.15 to 0.4 of it, and some lie between.", "The hybrid's gaps of these glasses can miss those of real films by about 2 eV either way. Silica's is 9.9 eV against a measured 8.9 (Afanas'ev and Stesmans, 2000), and MgO's barriers on GaN are 2.3 eV for holes and 0.1 for electrons, against a measured 1.2 and 2.8 (Supardan and colleagues, 2019)."], "against_photoemission": "This very pair wasn't compared. In the check's HfO₂ on 4H-SiC, the insulator's conduction edge over the channel's valence edge is 0.23 eV above one group's measured value, and the barrier for holes is 0.57 eV above one group's measured value. This design may miss by another amount.", "quench_ps": 13.8, "partly_crystallised": false, "strongest_bragg_peak_of_the_cations": 0.421, "barriers_ev": {"electrons": 0.409, "holes": 2.008}, "r2scan_gap_at_one_k_point_ev": 2.166, "largest_force_left_ev_angstrom": 0.039, "structure_from_learned_potential": {"lattice_angstrom": [[9.228, 5.328, 0.0], [-9.228, 5.328, 0.0], [0.0, 0.0, 43.68]], "sites_fractional": [["Si", 0.9984, 0.5003, 0.6266], ["Si", 0.1677, 0.8344, 0.6273], ["Si", 0.0006, 0.9989, 0.6276], ["Si", 0.1677, 0.3385, 0.6274], ["Si", 0.3369, 0.6692, 0.6274], ["Si", 0.3358, 0.1692, 0.6288], ["Si", 0.4996, 0.5002, 0.6279], ["Si", 0.6688, 0.839, 0.628], ["Si", 0.4999, 0.0033, 0.6273], ["Si", 0.6696, 0.3381, 0.6268], ["Si", 0.8348, 0.667, 0.628], ["Si", 0.8379, 0.1688, 0.6273], ["C", 0.1685, 0.6671, 0.6137], ["C", 0.3337, 0.0025, 0.6132], ["C", 0.1676, 0.1689, 0.6146], ["C", 0.3348, 0.5023, 0.6128], ["C", 0.5016, 0.8363, 0.6131], ["C", 0.5008, 0.3346, 0.6132], ["C", 0.6676, 0.6695, 0.6146], ["C", 0.8356, 0.0015, 0.613], ["C", 0.6694, 0.1691, 0.6139], ["C", 0.8347, 0.503, 0.6122], ["C", 0.0003, 0.8336, 0.613], ["C", 0.0011, 0.3352, 0.6125], ["Si", 0.167, 0.6666, 0.57], ["Si", 0.3333, 0.0006, 0.57], ["Si", 0.1668, 0.167, 0.5704], ["Si", 0.3335, 0.5004, 0.5698], ["Si", 0.5002, 0.8336, 0.5698], ["Si", 0.4999, 0.3334, 0.57], ["Si", 0.6668, 0.6672, 0.5704], ["Si", 0.8336, 0.0001, 0.5698], ["Si", 0.6672, 0.1671, 0.5701], ["Si", 0.8335, 0.5007, 0.5695], ["Si", 0.9998, 0.8332, 0.5699], ["Si", 0.0001, 0.3335, 0.5696], ["C", 0.1667, 0.5, 0.5555], ["C", 0.3333, 0.8333, 0.5555], ["C", 0.1667, 1.0, 0.5555], ["C", 0.3333, 0.3333, 0.5555], ["C", 0.5, 0.6667, 0.5555], ["C", 0.5, 0.1667, 0.5555], ["C", 0.6667, 0.5, 0.5555], ["C", 0.8333, 0.8333, 0.5555], ["C", 0.6667, 1.0, 0.5555], ["C", 0.8333, 0.3333, 0.5555], ["C", 0.0, 0.6667, 0.5555], ["C", 0.0, 0.1667, 0.5555], ["Si", 0.1667, 0.5, 0.5121], ["Si", 0.3333, 0.8333, 0.5121], ["Si", 0.1667, 1.0, 0.5121], ["Si", 0.3333, 0.3333, 0.5121], ["Si", 0.5, 0.6667, 0.5121], ["Si", 0.5, 0.1667, 0.5121], ["Si", 0.6667, 0.5, 0.5121], ["Si", 0.8333, 0.8333, 0.5121], ["Si", 0.6667, 1.0, 0.5121], ["Si", 0.8333, 0.3333, 0.5121], ["Si", 0.0, 0.6667, 0.5121], ["Si", 0.0, 0.1667, 0.5121], ["C", 0.1667, 0.6667, 0.4977], ["C", 0.3333, 0.0, 0.4977], ["C", 0.1667, 0.1667, 0.4977], ["C", 0.3333, 0.5, 0.4977], ["C", 0.5, 0.8333, 0.4977], ["C", 0.5, 0.3333, 0.4977], ["C", 0.6667, 0.6667, 0.4977], ["C", 0.8333, 0.0, 0.4977], ["C", 0.6667, 0.1667, 0.4977], ["C", 0.8333, 0.5, 0.4977], ["C", 0.0, 0.8333, 0.4977], ["C", 0.0, 0.3333, 0.4977], ["Si", 0.1667, 0.6667, 0.4544], ["Si", 0.3333, 0.0, 0.4544], ["Si", 0.1667, 0.1667, 0.4544], ["Si", 0.3333, 0.5, 0.4544], ["Si", 0.5, 0.8333, 0.4544], ["Si", 0.5, 0.3333, 0.4544], ["Si", 0.6667, 0.6667, 0.4544], ["Si", 0.8333, 0.0, 0.4544], ["Si", 0.6667, 0.1667, 0.4544], ["Si", 0.8333, 0.5, 0.4544], ["Si", 0.0, 0.8333, 0.4544], ["Si", 0.0, 0.3333, 0.4544], ["C", 1.0, 0.5, 0.4402], ["C", 0.1667, 0.8333, 0.4402], ["C", 0.0, 0.0, 0.4402], ["C", 0.1667, 0.3333, 0.4402], ["C", 0.3333, 0.6667, 0.4402], ["C", 0.3333, 0.1667, 0.4402], ["C", 0.5, 0.5, 0.4402], ["C", 0.6667, 0.8333, 0.4402], ["C", 0.5, 1.0, 0.4402], ["C", 0.6667, 0.3333, 0.4402], ["C", 0.8333, 0.6667, 0.4402], ["C", 0.8333, 0.1667, 0.4402], ["Si", 1.0, 0.5, 0.3968], ["Si", 0.1667, 0.8333, 0.3968], ["Si", 0.0, 0.0, 0.3968], ["Si", 0.1667, 0.3333, 0.3968], ["Si", 0.3333, 0.6667, 0.3968], ["Si", 0.3333, 0.1667, 0.3968], ["Si", 0.5, 0.5, 0.3968], ["Si", 0.6667, 0.8333, 0.3968], ["Si", 0.5, 1.0, 0.3968], ["Si", 0.6667, 0.3333, 0.3968], ["Si", 0.8333, 0.6667, 0.3968], ["Si", 0.8333, 0.1667, 0.3968], ["C", 0.1667, 0.6667, 0.3824], ["C", 0.3333, 0.0, 0.3824], ["C", 0.1667, 0.1667, 0.3824], ["C", 0.3333, 0.5, 0.3824], ["C", 0.5, 0.8333, 0.3824], ["C", 0.5, 0.3333, 0.3824], ["C", 0.6667, 0.6667, 0.3824], ["C", 0.8333, 0.0, 0.3824], ["C", 0.6667, 0.1667, 0.3824], ["C", 0.8333, 0.5, 0.3824], ["C", 0.0, 0.8333, 0.3824], ["C", 0.0, 0.3333, 0.3824], ["H", 0.1667, 0.6667, 0.3579], ["H", 0.3333, 0.0, 0.3579], ["H", 0.1667, 0.1667, 0.3579], ["H", 0.3333, 0.5, 0.3579], ["H", 0.5, 0.8333, 0.3579], ["H", 0.5, 0.3333, 0.3579], ["H", 0.6667, 0.6667, 0.3579], ["H", 0.8333, 0.0, 0.3579], ["H", 0.6667, 0.1667, 0.3579], ["H", 0.8333, 0.5, 0.3579], ["H", 0.0, 0.8333, 0.3579], ["H", 0.0, 0.3333, 0.3579], ["Si", 0.0012, 0.5025, 0.0003], ["Si", 0.1672, 0.835, 0.0007], ["Si", 1.0, 0.0033, 0.0006], ["Si", 0.1678, 0.3348, 0.0007], ["Si", 0.3344, 0.6694, 0.9996], ["Si", 0.3291, 0.1663, 0.0007], ["Si", 0.4997, 0.5016, 0.0004], ["Si", 0.6668, 0.8352, 0.9982], ["Si", 0.4989, 0.0012, 0.9997], ["Si", 0.6629, 0.3324, 0.999], ["Si", 0.8304, 0.6696, 0.9997], ["Si", 0.8368, 0.175, 0.9974], ["C", 0.1676, 0.6684, 0.0145], ["C", 0.3324, 0.0017, 0.0147], ["C", 0.1654, 0.1683, 0.0152], ["C", 0.3331, 0.5021, 0.0145], ["C", 0.5009, 0.8348, 0.0137], ["C", 0.4977, 0.3334, 0.0142], ["C", 0.6657, 0.669, 0.0142], ["C", 0.8324, 0.0043, 0.0126], ["C", 0.6681, 0.1685, 0.0132], ["C", 0.8318, 0.5013, 0.0133], ["C", 0.9991, 0.835, 0.0141], ["C", 0.0014, 0.3362, 0.0141], ["Si", 0.167, 0.6669, 0.0577], ["Si", 0.3333, 0.0004, 0.0578], ["Si", 0.1666, 0.167, 0.0581], ["Si", 0.3333, 0.5005, 0.0577], ["Si", 0.5003, 0.8334, 0.0572], ["Si", 0.4997, 0.3333, 0.0575], ["Si", 0.6665, 0.6672, 0.0575], ["Si", 0.8327, 0.001, 0.0569], ["Si", 0.6673, 0.167, 0.057], ["Si", 0.8328, 0.5001, 0.0572], ["Si", 0.9997, 0.8336, 0.0576], ["Si", 0.9999, 0.3335, 0.0575], ["C", 0.1667, 0.5, 0.0719], ["C", 0.3333, 0.8333, 0.0719], ["C", 0.1667, 1.0, 0.0719], ["C", 0.3333, 0.3333, 0.0719], ["C", 0.5, 0.6667, 0.0719], ["C", 0.5, 0.1667, 0.0719], ["C", 0.6667, 0.5, 0.0719], ["C", 0.8333, 0.8333, 0.0719], ["C", 0.6667, 1.0, 0.0719], ["C", 0.8333, 0.3333, 0.0719], ["C", 0.0, 0.6667, 0.0719], ["C", 0.0, 0.1667, 0.0719], ["Si", 0.1667, 0.5, 0.1153], ["Si", 0.3333, 0.8333, 0.1153], ["Si", 0.1667, 1.0, 0.1153], ["Si", 0.3333, 0.3333, 0.1153], ["Si", 0.5, 0.6667, 0.1153], ["Si", 0.5, 0.1667, 0.1153], ["Si", 0.6667, 0.5, 0.1153], ["Si", 0.8333, 0.8333, 0.1153], ["Si", 0.6667, 1.0, 0.1153], ["Si", 0.8333, 0.3333, 0.1153], ["Si", 0.0, 0.6667, 0.1153], ["Si", 0.0, 0.1667, 0.1153], ["C", 0.1667, 0.6667, 0.1297], ["C", 0.3333, 0.0, 0.1297], ["C", 0.1667, 0.1667, 0.1297], ["C", 0.3333, 0.5, 0.1297], ["C", 0.5, 0.8333, 0.1297], ["C", 0.5, 0.3333, 0.1297], ["C", 0.6667, 0.6667, 0.1297], ["C", 0.8333, 0.0, 0.1297], ["C", 0.6667, 0.1667, 0.1297], ["C", 0.8333, 0.5, 0.1297], ["C", 0.0, 0.8333, 0.1297], ["C", 0.0, 0.3333, 0.1297], ["Si", 0.1667, 0.6667, 0.1729], ["Si", 0.3333, 0.0, 0.1729], ["Si", 0.1667, 0.1667, 0.1729], ["Si", 0.3333, 0.5, 0.1729], ["Si", 0.5, 0.8333, 0.1729], ["Si", 0.5, 0.3333, 0.1729], ["Si", 0.6667, 0.6667, 0.1729], ["Si", 0.8333, 0.0, 0.1729], ["Si", 0.6667, 0.1667, 0.1729], ["Si", 0.8333, 0.5, 0.1729], ["Si", 0.0, 0.8333, 0.1729], ["Si", 0.0, 0.3333, 0.1729], ["C", 1.0, 0.5, 0.1872], ["C", 0.1667, 0.8333, 0.1872], ["C", 0.0, 0.0, 0.1872], ["C", 0.1667, 0.3333, 0.1872], ["C", 0.3333, 0.6667, 0.1872], ["C", 0.3333, 0.1667, 0.1872], ["C", 0.5, 0.5, 0.1872], ["C", 0.6667, 0.8333, 0.1872], ["C", 0.5, 1.0, 0.1872], ["C", 0.6667, 0.3333, 0.1872], ["C", 0.8333, 0.6667, 0.1872], ["C", 0.8333, 0.1667, 0.1872], ["Si", 1.0, 0.5, 0.2306], ["Si", 0.1667, 0.8333, 0.2306], ["Si", 0.0, 0.0, 0.2306], ["Si", 0.1667, 0.3333, 0.2306], ["Si", 0.3333, 0.6667, 0.2306], ["Si", 0.3333, 0.1667, 0.2306], ["Si", 0.5, 0.5, 0.2306], ["Si", 0.6667, 0.8333, 0.2306], ["Si", 0.5, 1.0, 0.2306], ["Si", 0.6667, 0.3333, 0.2306], ["Si", 0.8333, 0.6667, 0.2306], ["Si", 0.8333, 0.1667, 0.2306], ["C", 0.1667, 0.6667, 0.245], ["C", 0.3333, 0.0, 0.245], ["C", 0.1667, 0.1667, 0.245], ["C", 0.3333, 0.5, 0.245], ["C", 0.5, 0.8333, 0.245], ["C", 0.5, 0.3333, 0.245], ["C", 0.6667, 0.6667, 0.245], ["C", 0.8333, 0.0, 0.245], ["C", 0.6667, 0.1667, 0.245], ["C", 0.8333, 0.5, 0.245], ["C", 0.0, 0.8333, 0.245], ["C", 0.0, 0.3333, 0.245], ["H", 0.1667, 0.6667, 0.2695], ["H", 0.3333, 0.0, 0.2695], ["H", 0.1667, 0.1667, 0.2695], ["H", 0.3333, 0.5, 0.2695], ["H", 0.5, 0.8333, 0.2695], ["H", 0.5, 0.3333, 0.2695], ["H", 0.6667, 0.6667, 0.2695], ["H", 0.8333, 0.0, 0.2695], ["H", 0.6667, 0.1667, 0.2695], ["H", 0.8333, 0.5, 0.2695], ["H", 0.0, 0.8333, 0.2695], ["H", 0.0, 0.3333, 0.2695], ["O", 0.3919, 0.842, 0.7341], ["O", 0.3357, 0.6661, 0.9615], ["O", 0.1658, 0.4909, 0.7147], ["Hf", 0.4893, 0.8537, 0.6934], ["O", 0.0847, 0.4716, 0.8365], ["O", 0.8406, 0.6606, 0.6658], ["O", 0.5104, 0.1657, 0.8013], ["O", 0.1654, 0.8245, 0.9632], ["O", 0.5557, 0.9734, 0.7799], ["O", 0.8649, 0.7157, 0.9059], ["O", 0.8833, 0.4737, 0.9135], ["Hf", 0.5668, 0.814, 0.7582], ["O", 0.9434, 0.6551, 0.7171], ["O", 0.2294, 0.989, 0.7218], ["Nb", 0.848, 0.0066, 0.6968], ["O", 0.7839, 0.3367, 0.8317], ["Hf", 0.1377, 0.7182, 0.8298], ["Hf", 0.544, 0.8292, 0.8626], ["O", 0.3424, 0.1734, 0.6661], ["O", 0.0316, 0.6138, 0.7929], ["O", 0.6569, 0.5106, 0.8455], ["O", 0.3081, 0.3336, 0.7232], ["Hf", 0.7924, 0.4489, 0.8686], ["O", 0.856, 0.8047, 0.8275], ["Nb", 0.0051, 0.3572, 0.6951], ["Hf", 0.3521, 0.5045, 0.6958], ["O", 0.3637, 0.3862, 0.8033], ["O", 0.3137, 0.1623, 0.9627], ["O", 0.6051, 0.3795, 0.8959], ["Hf", 0.6967, 0.7303, 0.9249], ["O", 0.0048, 0.5077, 0.9625], ["O", 0.0283, 0.2026, 0.9087], ["Hf", 0.3648, 0.0554, 0.8378], ["O", 0.8795, 0.2887, 0.8841], ["O", 0.0941, 0.9935, 0.9049], ["Nb", 0.8957, 0.9931, 0.8098], ["O", 0.0618, 0.0941, 0.785], ["O", 0.7572, 0.8527, 0.7793], ["Hf", 0.6094, 0.3192, 0.7657], ["O", 0.7707, 0.2779, 0.7751], ["Hf", 0.3483, 0.875, 0.9285], ["O", 0.9965, 0.056, 0.851], ["Nb", 0.9618, 0.3493, 0.9266], ["O", 0.5039, 0.6257, 0.8453], ["O", 0.1618, 0.9043, 0.8519], ["O", 0.5066, 0.5807, 0.9063], ["Hf", 0.032, 0.2645, 0.8609], ["O", 0.9, 0.8963, 0.7186], ["O", 0.2512, 0.3913, 0.8587], ["O", 0.3545, 0.676, 0.6657], ["O", 0.4101, 0.0654, 0.9094], ["O", 0.8611, 0.1707, 0.6648], ["Hf", 0.9934, 0.6702, 0.9346], ["O", 0.4583, 0.8134, 0.9028], ["O", 0.1524, 0.4165, 0.7818], ["Hf", 0.3008, 0.5278, 0.8205], ["O", 0.6197, 0.4165, 0.7208], ["O", 0.4851, 0.4945, 0.665], ["O", 0.7293, 0.8462, 0.887], ["O", 0.9899, 0.9822, 0.6656], ["Hf", 0.3352, 0.5054, 0.9354], ["Hf", 0.965, 0.8519, 0.8697], ["Hf", 0.9648, 0.4083, 0.7964], ["O", 0.1744, 0.3336, 0.9625], ["O", 0.9827, 0.4857, 0.6641], ["O", 0.2633, 0.9057, 0.8002], ["O", 0.6728, 0.5143, 0.7812], ["O", 0.3702, 0.1987, 0.7608], ["O", 0.4792, 0.6576, 0.7886], ["Hf", 0.3796, 0.9899, 0.7614], ["O", 0.3308, 0.7269, 0.8379], ["Hf", 0.3894, 0.1974, 0.7105], ["Hf", 0.4635, 0.4248, 0.8697], ["O", 0.9777, 0.1845, 0.7162], ["O", 0.4839, 0.9948, 0.9632], ["Hf", 0.0457, 0.8482, 0.6979], ["O", 0.4946, 0.5037, 0.9629], ["O", 0.8307, 0.6795, 0.962], ["O", 0.673, 0.8634, 0.6659], ["O", 0.4952, 0.6792, 0.7188], ["Hf", 0.6765, 0.1235, 0.8147], ["Hf", 0.6548, 0.6414, 0.8099], ["O", 0.3791, 0.2263, 0.8542], ["O", 0.5274, 0.0222, 0.8503], ["Hf", 0.2348, 0.2808, 0.77], ["O", 0.8583, 0.2091, 0.9598], ["O", 0.6441, 0.3207, 0.962], ["O", 0.6799, 0.3566, 0.6639], ["O", 0.1688, 0.3613, 0.665], ["O", 0.0123, 0.0185, 0.9631], ["O", 0.33, 0.3073, 0.9148], ["O", 0.4943, 0.9979, 0.6647], ["O", 0.1517, 0.4748, 0.9142], ["O", 0.1575, 0.7569, 0.9072], ["Nb", 0.7895, 0.4917, 0.6968], ["Nb", 0.1385, 0.1373, 0.9313], ["O", 0.6779, 0.9625, 0.7195], ["O", 0.9117, 0.1934, 0.8171], ["O", 0.7026, 0.9508, 0.8294], ["O", 0.8538, 0.3695, 0.7147], ["O", 0.954, 0.6459, 0.8564], ["Hf", 0.488, 0.2491, 0.9305], ["O", 0.1611, 0.8318, 0.6642], ["O", 0.5288, 0.1468, 0.731], ["O", 0.6719, 0.8307, 0.9608]]}, "structure_after_r2scan": {"lattice_angstrom": [[9.228, 5.328, 0.0], [-9.228, 5.328, 0.0], [0.0, 0.0, 43.68]], "sites_fractional": [["Si", 0.9973, 0.4962, 0.6269], ["Si", 0.1668, 0.8306, 0.6273], ["Si", 0.9995, 0.9948, 0.6276], ["Si", 0.1667, 0.3341, 0.6272], ["Si", 0.3361, 0.6644, 0.6277], ["Si", 0.3352, 0.1651, 0.6288], ["Si", 0.4987, 0.4959, 0.6278], ["Si", 0.6684, 0.8352, 0.6279], ["Si", 0.4985, 0.9982, 0.628], ["Si", 0.6682, 0.334, 0.6268], ["Si", 0.8342, 0.6632, 0.6283], ["Si", 0.8372, 0.1649, 0.6275], ["C", 0.1677, 0.6634, 0.614], ["C", 0.3333, 0.9988, 0.6134], ["C", 0.1668, 0.1652, 0.6147], ["C", 0.3339, 0.4985, 0.6128], ["C", 0.5007, 0.8325, 0.6133], ["C", 0.5001, 0.3311, 0.6131], ["C", 0.6671, 0.666, 0.6148], ["C", 0.835, 0.9983, 0.613], ["C", 0.6681, 0.165, 0.6144], ["C", 0.8339, 0.4994, 0.6124], ["C", 0.9996, 0.8301, 0.613], ["C", 0.0002, 0.3318, 0.6126], ["Si", 0.1669, 0.6659, 0.5702], ["Si", 0.3334, 0.0, 0.5701], ["Si", 0.1667, 0.1663, 0.5704], ["Si", 0.3333, 0.4998, 0.5698], ["Si", 0.5, 0.833, 0.57], ["Si", 0.4997, 0.3327, 0.57], ["Si", 0.6668, 0.6666, 0.5705], ["Si", 0.8336, 0.9996, 0.5698], ["Si", 0.6669, 0.1662, 0.5703], ["Si", 0.8335, 0.5002, 0.5696], ["Si", 0.9995, 0.8325, 0.5699], ["Si", 0.9999, 0.333, 0.5696], ["C", 0.1667, 0.5, 0.5555], ["C", 0.3333, 0.8333, 0.5555], ["C", 0.1667, 1.0, 0.5555], ["C", 0.3333, 0.3333, 0.5555], ["C", 0.5, 0.6667, 0.5555], ["C", 0.5, 0.1667, 0.5555], ["C", 0.6667, 0.5, 0.5555], ["C", 0.8333, 0.8333, 0.5555], ["C", 0.6667, 1.0, 0.5555], ["C", 0.8333, 0.3333, 0.5555], ["C", 0.0, 0.6667, 0.5555], ["C", 0.0, 0.1667, 0.5555], ["Si", 0.1667, 0.5, 0.5121], ["Si", 0.3333, 0.8333, 0.5121], ["Si", 0.1667, 1.0, 0.5121], ["Si", 0.3333, 0.3333, 0.5121], ["Si", 0.5, 0.6667, 0.5121], ["Si", 0.5, 0.1667, 0.5121], ["Si", 0.6667, 0.5, 0.5121], ["Si", 0.8333, 0.8333, 0.5121], ["Si", 0.6667, 1.0, 0.5121], ["Si", 0.8333, 0.3333, 0.5121], ["Si", 0.0, 0.6667, 0.5121], ["Si", 0.0, 0.1667, 0.5121], ["C", 0.1667, 0.6667, 0.4977], ["C", 0.3333, 0.0, 0.4977], ["C", 0.1667, 0.1667, 0.4977], ["C", 0.3333, 0.5, 0.4977], ["C", 0.5, 0.8333, 0.4977], ["C", 0.5, 0.3333, 0.4977], ["C", 0.6667, 0.6667, 0.4977], ["C", 0.8333, 0.0, 0.4977], ["C", 0.6667, 0.1667, 0.4977], ["C", 0.8333, 0.5, 0.4977], ["C", 0.0, 0.8333, 0.4977], ["C", 0.0, 0.3333, 0.4977], ["Si", 0.1667, 0.6667, 0.4544], ["Si", 0.3333, 0.0, 0.4544], ["Si", 0.1667, 0.1667, 0.4544], ["Si", 0.3333, 0.5, 0.4544], ["Si", 0.5, 0.8333, 0.4544], ["Si", 0.5, 0.3333, 0.4544], ["Si", 0.6667, 0.6667, 0.4544], ["Si", 0.8333, 0.0, 0.4544], ["Si", 0.6667, 0.1667, 0.4544], ["Si", 0.8333, 0.5, 0.4544], ["Si", 0.0, 0.8333, 0.4544], ["Si", 0.0, 0.3333, 0.4544], ["C", 1.0, 0.5, 0.4402], ["C", 0.1667, 0.8333, 0.4402], ["C", 0.0, 0.0, 0.4402], ["C", 0.1667, 0.3333, 0.4402], ["C", 0.3333, 0.6667, 0.4402], ["C", 0.3333, 0.1667, 0.4402], ["C", 0.5, 0.5, 0.4402], ["C", 0.6667, 0.8333, 0.4402], ["C", 0.5, 1.0, 0.4402], ["C", 0.6667, 0.3333, 0.4402], ["C", 0.8333, 0.6667, 0.4402], ["C", 0.8333, 0.1667, 0.4402], ["Si", 1.0, 0.5, 0.3968], ["Si", 0.1667, 0.8333, 0.3968], ["Si", 0.0, 0.0, 0.3968], ["Si", 0.1667, 0.3333, 0.3968], ["Si", 0.3333, 0.6667, 0.3968], ["Si", 0.3333, 0.1667, 0.3968], ["Si", 0.5, 0.5, 0.3968], ["Si", 0.6667, 0.8333, 0.3968], ["Si", 0.5, 1.0, 0.3968], ["Si", 0.6667, 0.3333, 0.3968], ["Si", 0.8333, 0.6667, 0.3968], ["Si", 0.8333, 0.1667, 0.3968], ["C", 0.1667, 0.6667, 0.3824], ["C", 0.3333, 0.0, 0.3824], ["C", 0.1667, 0.1667, 0.3824], ["C", 0.3333, 0.5, 0.3824], ["C", 0.5, 0.8333, 0.3824], ["C", 0.5, 0.3333, 0.3824], ["C", 0.6667, 0.6667, 0.3824], ["C", 0.8333, 0.0, 0.3824], ["C", 0.6667, 0.1667, 0.3824], ["C", 0.8333, 0.5, 0.3824], ["C", 0.0, 0.8333, 0.3824], ["C", 0.0, 0.3333, 0.3824], ["H", 0.1667, 0.6667, 0.3579], ["H", 0.3333, 0.0, 0.3579], ["H", 0.1667, 0.1667, 0.3579], ["H", 0.3333, 0.5, 0.3579], ["H", 0.5, 0.8333, 0.3579], ["H", 0.5, 0.3333, 0.3579], ["H", 0.6667, 0.6667, 0.3579], ["H", 0.8333, 0.0, 0.3579], ["H", 0.6667, 0.1667, 0.3579], ["H", 0.8333, 0.5, 0.3579], ["H", 0.0, 0.8333, 0.3579], ["H", 0.0, 0.3333, 0.3579], ["Si", 0.0001, 0.4996, 0.0006], ["Si", 0.1647, 0.8319, 0.0007], ["Si", 0.0008, 0.0031, 0.0006], ["Si", 0.1696, 0.3356, 0.9996], ["Si", 0.3323, 0.6691, 0.0005], ["Si", 0.329, 0.1647, 0.0007], ["Si", 0.4997, 0.5057, 0.9998], ["Si", 0.6672, 0.8351, 0.9984], ["Si", 0.4969, 0.0018, 0.9986], ["Si", 0.6619, 0.332, 0.9985], ["Si", 0.8298, 0.6684, 0.0007], ["Si", 0.8363, 0.1726, 0.9977], ["C", 0.1656, 0.6666, 0.015], ["C", 0.3313, 0.9997, 0.0146], ["C", 0.1663, 0.1689, 0.0149], ["C", 0.3326, 0.5025, 0.0144], ["C", 0.5004, 0.8361, 0.0132], ["C", 0.4972, 0.335, 0.0135], ["C", 0.6658, 0.6693, 0.0147], ["C", 0.8329, 0.0035, 0.0128], ["C", 0.6668, 0.1674, 0.0127], ["C", 0.8312, 0.4998, 0.0133], ["C", 0.9988, 0.8346, 0.0143], ["C", 0.0019, 0.3345, 0.0139], ["Si", 0.1665, 0.6664, 0.0579], ["Si", 0.333, 0.9997, 0.0576], ["Si", 0.1667, 0.1673, 0.0578], ["Si", 0.333, 0.5002, 0.0576], ["Si", 0.5004, 0.834, 0.057], ["Si", 0.4995, 0.3337, 0.0572], ["Si", 0.6663, 0.6671, 0.0576], ["Si", 0.8328, 0.0008, 0.0569], ["Si", 0.6668, 0.1664, 0.0567], ["Si", 0.8325, 0.4995, 0.0572], ["Si", 0.9998, 0.8336, 0.0576], ["Si", 0.0003, 0.3332, 0.0574], ["C", 0.1667, 0.5, 0.0719], ["C", 0.3333, 0.8333, 0.0719], ["C", 0.1667, 1.0, 0.0719], ["C", 0.3333, 0.3333, 0.0719], ["C", 0.5, 0.6667, 0.0719], ["C", 0.5, 0.1667, 0.0719], ["C", 0.6667, 0.5, 0.0719], ["C", 0.8333, 0.8333, 0.0719], ["C", 0.6667, 1.0, 0.0719], ["C", 0.8333, 0.3333, 0.0719], ["C", 0.0, 0.6667, 0.0719], ["C", 0.0, 0.1667, 0.0719], ["Si", 0.1667, 0.5, 0.1153], ["Si", 0.3333, 0.8333, 0.1153], ["Si", 0.1667, 1.0, 0.1153], ["Si", 0.3333, 0.3333, 0.1153], ["Si", 0.5, 0.6667, 0.1153], ["Si", 0.5, 0.1667, 0.1153], ["Si", 0.6667, 0.5, 0.1153], ["Si", 0.8333, 0.8333, 0.1153], ["Si", 0.6667, 1.0, 0.1153], ["Si", 0.8333, 0.3333, 0.1153], ["Si", 0.0, 0.6667, 0.1153], ["Si", 0.0, 0.1667, 0.1153], ["C", 0.1667, 0.6667, 0.1297], ["C", 0.3333, 0.0, 0.1297], ["C", 0.1667, 0.1667, 0.1297], ["C", 0.3333, 0.5, 0.1297], ["C", 0.5, 0.8333, 0.1297], ["C", 0.5, 0.3333, 0.1297], ["C", 0.6667, 0.6667, 0.1297], ["C", 0.8333, 0.0, 0.1297], ["C", 0.6667, 0.1667, 0.1297], ["C", 0.8333, 0.5, 0.1297], ["C", 0.0, 0.8333, 0.1297], ["C", 0.0, 0.3333, 0.1297], ["Si", 0.1667, 0.6667, 0.1729], ["Si", 0.3333, 0.0, 0.1729], ["Si", 0.1667, 0.1667, 0.1729], ["Si", 0.3333, 0.5, 0.1729], ["Si", 0.5, 0.8333, 0.1729], ["Si", 0.5, 0.3333, 0.1729], ["Si", 0.6667, 0.6667, 0.1729], ["Si", 0.8333, 0.0, 0.1729], ["Si", 0.6667, 0.1667, 0.1729], ["Si", 0.8333, 0.5, 0.1729], ["Si", 0.0, 0.8333, 0.1729], ["Si", 0.0, 0.3333, 0.1729], ["C", 1.0, 0.5, 0.1872], ["C", 0.1667, 0.8333, 0.1872], ["C", 0.0, 0.0, 0.1872], ["C", 0.1667, 0.3333, 0.1872], ["C", 0.3333, 0.6667, 0.1872], ["C", 0.3333, 0.1667, 0.1872], ["C", 0.5, 0.5, 0.1872], ["C", 0.6667, 0.8333, 0.1872], ["C", 0.5, 1.0, 0.1872], ["C", 0.6667, 0.3333, 0.1872], ["C", 0.8333, 0.6667, 0.1872], ["C", 0.8333, 0.1667, 0.1872], ["Si", 1.0, 0.5, 0.2306], ["Si", 0.1667, 0.8333, 0.2306], ["Si", 0.0, 0.0, 0.2306], ["Si", 0.1667, 0.3333, 0.2306], ["Si", 0.3333, 0.6667, 0.2306], ["Si", 0.3333, 0.1667, 0.2306], ["Si", 0.5, 0.5, 0.2306], ["Si", 0.6667, 0.8333, 0.2306], ["Si", 0.5, 1.0, 0.2306], ["Si", 0.6667, 0.3333, 0.2306], ["Si", 0.8333, 0.6667, 0.2306], ["Si", 0.8333, 0.1667, 0.2306], ["C", 0.1667, 0.6667, 0.245], ["C", 0.3333, 0.0, 0.245], ["C", 0.1667, 0.1667, 0.245], ["C", 0.3333, 0.5, 0.245], ["C", 0.5, 0.8333, 0.245], ["C", 0.5, 0.3333, 0.245], ["C", 0.6667, 0.6667, 0.245], ["C", 0.8333, 0.0, 0.245], ["C", 0.6667, 0.1667, 0.245], ["C", 0.8333, 0.5, 0.245], ["C", 0.0, 0.8333, 0.245], ["C", 0.0, 0.3333, 0.245], ["H", 0.1667, 0.6667, 0.2695], ["H", 0.3333, 0.0, 0.2695], ["H", 0.1667, 0.1667, 0.2695], ["H", 0.3333, 0.5, 0.2695], ["H", 0.5, 0.8333, 0.2695], ["H", 0.5, 0.3333, 0.2695], ["H", 0.6667, 0.6667, 0.2695], ["H", 0.8333, 0.0, 0.2695], ["H", 0.6667, 0.1667, 0.2695], ["H", 0.8333, 0.5, 0.2695], ["H", 0.0, 0.8333, 0.2695], ["H", 0.0, 0.3333, 0.2695], ["O", 0.3886, 0.8174, 0.7341], ["O", 0.3292, 0.6705, 0.9624], ["O", 0.1651, 0.4785, 0.715], ["Hf", 0.4894, 0.8407, 0.6934], ["O", 0.0776, 0.433, 0.8364], ["O", 0.8409, 0.6554, 0.6663], ["O", 0.507, 0.1322, 0.801], ["O", 0.1577, 0.8131, 0.9631], ["O", 0.5504, 0.9394, 0.7803], ["O", 0.8537, 0.701, 0.9059], ["O", 0.8777, 0.4566, 0.9138], ["Hf", 0.5654, 0.783, 0.7583], ["O", 0.9396, 0.6422, 0.7175], ["O", 0.2263, 0.9708, 0.7214], ["Nb", 0.8467, 0.9968, 0.6969], ["O", 0.7775, 0.301, 0.8319], ["Hf", 0.1328, 0.6869, 0.8285], ["Hf", 0.5312, 0.7935, 0.8645], ["O", 0.3413, 0.1657, 0.6661], ["O", 0.0223, 0.577, 0.7926], ["O", 0.6555, 0.4836, 0.8471], ["O", 0.306, 0.312, 0.723], ["Hf", 0.7886, 0.4176, 0.8683], ["O", 0.8574, 0.7751, 0.8299], ["Nb", 0.0034, 0.3478, 0.695], ["Hf", 0.3486, 0.4852, 0.696], ["O", 0.3542, 0.3514, 0.8033], ["O", 0.3146, 0.1522, 0.9628], ["O", 0.6009, 0.3324, 0.8953], ["Hf", 0.6874, 0.7109, 0.9277], ["O", 0.0026, 0.4999, 0.9627], ["O", 0.0344, 0.1954, 0.9091], ["Hf", 0.3665, 0.0268, 0.8379], ["O", 0.8774, 0.2687, 0.8848], ["O", 0.0983, 0.982, 0.9059], ["Nb", 0.8912, 0.9583, 0.8112], ["O", 0.0583, 0.062, 0.7866], ["O", 0.7551, 0.8192, 0.7803], ["Hf", 0.6075, 0.2916, 0.766], ["O", 0.7648, 0.2436, 0.7753], ["Hf", 0.3281, 0.8422, 0.9294], ["O", 0.9918, 0.0248, 0.8528], ["Nb", 0.9615, 0.3372, 0.9266], ["O", 0.4984, 0.5944, 0.846], ["O", 0.1674, 0.8747, 0.8517], ["O", 0.5083, 0.5525, 0.906], ["Hf", 0.0276, 0.2354, 0.8615], ["O", 0.9008, 0.8878, 0.719], ["O", 0.2469, 0.3591, 0.8596], ["O", 0.3541, 0.6651, 0.666], ["O", 0.4041, 0.023, 0.9062], ["O", 0.8603, 0.1641, 0.6652], ["Hf", 0.9777, 0.6519, 0.9355], ["O", 0.4083, 0.7349, 0.9053], ["O", 0.1452, 0.3817, 0.7818], ["Hf", 0.2958, 0.4928, 0.8206], ["O", 0.6175, 0.397, 0.7219], ["O", 0.484, 0.4856, 0.6649], ["O", 0.6961, 0.8318, 0.8923], ["O", 0.9866, 0.9751, 0.6657], ["Hf", 0.3407, 0.527, 0.9329], ["Hf", 0.9823, 0.8293, 0.8711], ["Hf", 0.9576, 0.3727, 0.7964], ["O", 0.1832, 0.3392, 0.9613], ["O", 0.9796, 0.4773, 0.6646], ["O", 0.2588, 0.8747, 0.7998], ["O", 0.6682, 0.4835, 0.7834], ["O", 0.371, 0.1758, 0.761], ["O", 0.476, 0.6261, 0.7888], ["Hf", 0.3766, 0.963, 0.7613], ["O", 0.3203, 0.6907, 0.8375], ["Hf", 0.3891, 0.1765, 0.7102], ["Hf", 0.4607, 0.3908, 0.8714], ["O", 0.9758, 0.1754, 0.7166], ["O", 0.4773, 0.0027, 0.9612], ["Hf", 0.0394, 0.8338, 0.6975], ["O", 0.4985, 0.5275, 0.9625], ["O", 0.8272, 0.6735, 0.9629], ["O", 0.6733, 0.8575, 0.666], ["O", 0.4949, 0.6593, 0.7185], ["Hf", 0.6711, 0.0852, 0.8149], ["Hf", 0.6533, 0.6149, 0.8115], ["O", 0.3771, 0.1968, 0.8529], ["O", 0.5244, 0.9873, 0.8511], ["Hf", 0.2283, 0.2488, 0.7696], ["O", 0.857, 0.2006, 0.9599], ["O", 0.6423, 0.3195, 0.9615], ["O", 0.6765, 0.3495, 0.6641], ["O", 0.1659, 0.3524, 0.665], ["O", 0.0156, 0.0177, 0.9632], ["O", 0.3394, 0.2742, 0.9139], ["O", 0.4916, 0.9871, 0.6655], ["O", 0.1472, 0.4691, 0.9136], ["O", 0.1385, 0.7463, 0.9072], ["Nb", 0.7864, 0.4795, 0.6972], ["Nb", 0.147, 0.1313, 0.9314], ["O", 0.6769, 0.9434, 0.7206], ["O", 0.902, 0.1544, 0.8177], ["O", 0.6928, 0.908, 0.8302], ["O", 0.851, 0.3577, 0.7153], ["O", 0.9557, 0.6165, 0.8571], ["Hf", 0.4859, 0.2033, 0.9306], ["O", 0.1591, 0.825, 0.6642], ["O", 0.5265, 0.1216, 0.7311], ["O", 0.6719, 0.83, 0.9612]]}, "definitions": "The barrier for holes is the channel's valence edge less the insulator's, and that for electrons is the insulator's conduction edge less the channel's. By our own rule, the glass's valence edge passes over one filled level for every 20 anions, which in oxides usually puts it 0.2 to 0.7 eV under the highest, and with nitrogen can put it further. Its conduction edge passes over up to as many empty levels that are spread over fewer than ten atoms.", "run_times": ["r²SCAN and HSE06 on the channel's crystal (8 atoms): 8 s on 16 vCPUs (Intel Xeon).", "melt, quench and vibrations of the glass with PET-MAD, 6 runs (93 atoms): 2,270 to 2,633 s each on 4 vCPUs (AMD EPYC).", "r²SCAN relaxation of the glass in the DFT code, 6 runs (93 atoms): 191 to 855 s each on 16 vCPUs (AMD EPYC, Intel Xeon).", "levels of the glass in the DFT code, once with HSE06 and twice with dielectric-dependent PBE0, 6 runs (93 atoms): 351 to 581 s each on 16 vCPUs (AMD EPYC).", "melt and quench of the insulator on the channel with PET-MAD, 10 runs (273 atoms): 1,448 to 2,198 s each on 16 vCPUs (AMD EPYC).", "r²SCAN relaxation of the stack in the DFT code, 10 runs (369 atoms): 221 to 509 s each on 16 vCPUs (AMD EPYC, Intel Xeon)."]}